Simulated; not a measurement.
{"formula": "ZnP2O6", "space_group": "C2/c", "property": "point defect", "of": {"defect": "Cr on Zn's site"}, "method": {"name": "r²SCAN supercell at one k-point, searched from several starting structures in PBEsol, corrected for its size, and set against HSE06's band edges", "program": "VASP 6.6.1, with our DFT code for the band edges and the permittivity, and pydefect 0.10.1 for the correction", "known_error": "Twenty-nine levels of Ti to Cu, nearly all in tetrahedral semiconductors, were 0.2 eV from measured ones on average, but both in gaps of over 3.5 eV were 0.8 too high; formation energies were 0.5 eV off for Schottky and Frenkel pairs, nearly all in halides, and a like calculation of neutral oxygen vacancies was 0.8 eV off."}, "notes": ["Charges from +4 to −2 were calculated, in a supercell of 72 atoms whose images lie 9.8 Å apart. There, at one mean-value k-point, away from Γ, VASP relaxed 43 defect structures with PBEsol, and then, with r²SCAN, the best at each charge that the defect held. A relaxation stops, often at its first step in the second functional, once it is predicted to gain under 4 meV more in the first or 8 meV in the second, and that gain is counted. One that runs out of steps may have up to 50 meV left. The size correction (after Kumagai and Oba) uses a static permittivity of 5.6 to 7.5 by axis.", "Only the nearest neighbours are listed, so longer bonds may be left out.", "The remaining notes are on the crystal's structure and ground state.", "The gap in r²SCAN is typically 20 to 30% too narrow, by our tests."], "caution": "Some of these results are doubtful; see the notes after them.", "values": {"stable_charges": null, "transition_levels": null, "formation_energy_with_fermi_level_at_valence_band_top_eV": null, "formation_energy_with_fermi_level_in_mid_gap_eV": null}, "structure": {"cell": {"a": 9.752, "b": 8.874, "c": 4.982, "beta": 108.44}, "sites": [["Zn", "4e", 0, 0.117, 0.25], ["P", "8f", 0.2132, 0.4101, 0.241], ["O", "8f", 0.125, 0.0734, 0.6578], ["O", "8f", 0.148, 0.494, 0.4584], ["O", "8f", 0.1495, 0.2571, 0.191]], "relaxed_in": "r²SCAN", "starting_structure": "a measured one from the Crystallography Open Database"}, "ground_state": {"method": "r²SCAN", "program": "our DFT code", "energy_above_hull_meV_per_atom": 0, "magnetic_order": "none"}, "notes_on_the_results": {"notes": ["The band edges are HSE06's, by our DFT code, 7.1 eV apart. Aligned by the mean electrostatic potential, HSE06's valence-band top lies 0.98 eV below r²SCAN's, and its conduction-band bottom 0.42 eV above r²SCAN's, whose gap is 5.68 eV with the supercell's settings. Unless it is said below, a deep level stays put while those edges move, so its depth changes by that edge's shift.", "The defect's levels aren't settled, since at a charge of −2 a run didn't finish or didn't settle.", "The study goes on without counting those runs of the defect, so none of the numbers below is settled. That leaves no calculated state at a charge of −2, though one there may be stable. It may lie far lower, so any formation energy below may be far too high, and any charge beyond those that were calculated is a guess. As the Fermi level rises through the gap, the defect's charge goes from +2 to +1, then 0. (+2/+1) lies 0.55 eV above the valence-band top and 6.53 eV below the conduction-band bottom. (+1/0) lies 4.56 eV above the valence-band top and 2.52 eV below the conduction-band bottom.", "At a charge of +2, with two unpaired electrons and 88% of the atoms' spin on one Cr, it has 6 O at 1.90 to 2.04 Å, where Zn had 6 O at 2.01 to 2.22 Å. At a charge of +1, with three unpaired electrons and 97% of the atoms' spin on one Cr, it has 6 O at 1.96 to 2.05 Å, where Zn had 6 O at 2.01 to 2.22 Å. At a charge of 0, with four unpaired electrons and 97% of the atoms' spin on one Cr, it has 6 O at 2.02 to 2.25 Å, where Zn had 6 O at 2.01 to 2.22 Å.", "Formation energy, not settled: 0.05 eV with the Fermi level in mid-gap (−4.04 eV at the valence-band top and 1.07 eV at the conduction-band bottom), under the conditions of growth that favour the defect most, with chemical potentials, counted from the elements at 0 K, of −2.04 eV for Cr and −0.93 eV for Zn, in equilibrium with solid Zn₂P₂O₇ from the Materials Project, solid ZnP₂ from the Materials Project and solid CrP₃O₉ from the Materials Project. Where the energy is below zero, the defect would form until it had moved the Fermi level.", "At a charge of 0 the defect can capture a hole from the valence-band top, which frees 4.56 eV. Its luminescence isn't settled, since its levels aren't, so these numbers are only for information. The atoms then move, by 2.6 amu^½ Å in mass-weighted distance, and give 1.35 eV to phonons, so the emission peaks at 3.21 eV. Of that relaxation, 0.44 eV is the correction for the cell's size, mostly for the ions' polarisation beyond it. The motion and its forces are only those within the cell. By the forces that set off that motion, the phonons' mean energy is 83 meV, and so the Huang–Rhys factor is 16. That makes the band 0.79 eV wide at half its height in the cold, and 0.82 eV at 300 K. The two states' parabolas cross 1.9 eV up, which is the classical barrier to capture without light. Any error in HSE06's gap passes into these energies.", "At a charge of 0 at least one starting structure didn't settle, or rearranged the whole cell, and is left out. Where Cr has a partly filled d or f shell, its levels are less sure, since r²SCAN misplaces such a shell."]}, "run_times": {"this_property": ["Our DFT code, r²SCAN single point (18 atoms, 48 k-points): 9 s on 4 vCPUs (AMD EPYC).", "Our DFT code, HSE06 single point with band energies (18 atoms, 30 k-points, bands at 3 k-points): 57 s on 16 vCPUs (AMD EPYC).", "Our DFT code, r²SCAN single point with band energies (18 atoms, 90 k-points, bands at 4 k-points): 16 s on 4 vCPUs (AMD EPYC).", "Our DFT code, r²SCAN DFPT Γ-point phonons, permittivity and Born charges with their ground state (18 atoms, 48 k-points, further k-points of its own for the field's response): 29 s on 16 vCPUs (AMD EPYC).", "pydefect, finite-size charge corrections, 42 runs: 1 to 3 s each on 4 vCPUs (AMD EPYC), summing to 96 s.", "Its runs, timed or not, include those on the perfect crystal, and any on an element, but not those behind its hull of competing phases."]}}